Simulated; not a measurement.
{"material": "amorphous SiO₂/largely crystalline HfO₂ with an oxide layer of 75% Lu and 25% Ti", "family": "dipole layers between amorphous silica and largely crystalline hafnia", "design": {"dopant": "Lu", "codopant": "Ti", "share": 25}, "added_cations_1e14_per_cm2": {"Lu": 5.44, "Ti": 1.81}, "method": "Learned potentials made this structure. NEP89 quenched the two films, and PET-MAD relaxed them, and then, with every mass set to 25 u, melted the middle of the stack at 5000 K, held it at 3200 K for 4.5 ps, cooled it to 1400 K in 9 ps and then to 100 K, and relaxed it. r²SCAN at 500 eV (PAW, Γ point, dipole correction) then relaxed it for up to 12 steps, towards 0.12 eV/Å. Atoms tagged 0 stayed where the potentials put them, and those tagged 2 moved as one body. The undoped stacks' and crystalline oxides' values were calculated beforehand in the DFT code, with the same PAW files. A threshold shift is the vacuum step of a blank, which is the same stack with a layer of HfO₂, less this stack's.", "check_against_measurements": "This method missed its check: for six elements, differences between mean shifts were 0.32 V off, where 0.25 was allowed and predicting no change gives 0.44. That supports a large change's direction, and not its size. The other quantities are unchecked. No measured shift was compared for Lu. Measured with Ti alone, in other stacks: about +0.25 V for 1 nm of its oxide (Maeng et al., Applied Physics Letters 96, 082905, 2010).", "limits": "There is no silicon channel, gate metal or fixed charge, and the layer was put at the interface by hand. The potentials have no explicit long-range electrostatics. PET-MAD's energies favour large dipoles more than r²SCAN's do, so it probably exaggerates differences between layers. The slab's free faces can set its gap. The melt's height is fixed by an assumed volume for each oxide, which the added thickness mostly repeats.", "note": "This is one small glass. Its step scatters from glass to glass by 0.6 to 1.2 V, depending on the layer, so only the mean of many is a prediction. A state's shares are as the DFT code divides it among the atoms, and another division would give other shares.", "zero_of_the_shifts": "The blank only adds HfO₂ to HfO₂, which should shift nothing, yet its vacuum step lies 0.26 ± 0.05 V from that of the stack with no layer, for an unknown cause. So the zero of these shifts is unsure by about that much, and those from the blank were mostly more negative than the measured ones. This layer's mean shift is negative from the blank and positive from the stack with no layer, so the calculation doesn't show which way it moves a threshold.", "threshold_shift_of_all_cells_V": {"mean": -0.221, "standard_error": 0.071, "cells": 128, "mean_from_the_stack_with_no_layer": 0.044}, "r2SCAN": {"vacuum_step_hafnia_less_silica_eV": -0.796, "slab_gap_eV": 3.601, "highest_filled_state_shares": {"O": 0.9, "Si": 0.0, "Hf": 0.02, "Lu": 0.06, "Ti": 0.01}, "lowest_empty_state_shares": {"O": 0.19, "Si": 0.01, "Hf": 0.03, "Lu": 0.01, "Ti": 0.77}, "threshold_shift_V": -0.981, "largest_force_left_eV_per_angstrom": 0.103, "dopants": {"Lu": {"effective_coordination_number": 5.37, "oxygen_bond_angstrom": 2.224, "share_of_its_oxygens_on_Si": 0.56, "share_of_its_oxygens_on_Hf": 0.44}, "Ti": {"effective_coordination_number": 4.5, "oxygen_bond_angstrom": 1.909, "share_of_its_oxygens_on_Si": 0.18, "share_of_its_oxygens_on_Hf": 0.82}}, "Si_O_Si_bridges": 41, "oxygens_on_one_Si": 14, "O_O_bonds": 0}, "structure_from_the_learned_potentials": {"cell_angstrom": [10.5, 10.5, 30.0], "elements": "O O Si O Si Si Si O O O O Si O O O O O O O Si O Si O Si O Si Si O O Si O Si O O O O O Si O O Si O Si Si O O Si O O O O Si Si O O O Si O Si O O O O O O O O Si O Si Si O O O O O Hf O O Hf Hf Hf O O Hf O O O O O Hf O O Hf Hf Hf Hf O O O O O Hf O Hf O O O Hf O O O O O O O Hf Hf Hf Hf Hf O Hf Hf O O O O O O Hf O O Hf O O O Hf O O Hf O O O O Lu Lu O O O Lu Lu Lu O O O Ti Lu O O Ti O O O O", "tags": "101011100100100101101010100100100100001110111010000001001110011101100010112121111111211222211212121111211221211222221111112121111111211112211111111111111111111111111", "positions_angstrom": [[2.294, 2.647, 13.772], [4.858, 1.587, 7.956], [5.17, 7.032, 9.808], [4.294, 5.002, 7.034], [3.145, 1.188, 14.183], [3.863, 0.145, 11.255], [5.508, 7.952, 14.204], [9.667, 4.363, 6.438], [8.791, 8.791, 8.582], [1.908, 0.471, 14.935], [9.619, 6.216, 8.102], [8.195, 3.984, 7.059], [4.274, 6.512, 11.112], [8.882, 0.385, 5.487], [7.023, 5.058, 6.703], [1.551, 5.209, 14.313], [2.601, 3.229, 6.222], [3.062, 9.359, 10.783], [6.333, 5.163, 11.793], [2.325, 1.642, 6.323], [1.542, 7.746, 12.848], [7.65, 1.052, 6.333], [4.468, 1.584, 15.004], [9.894, 7.629, 8.838], [5.43, 8.571, 12.72], [5.708, 5.776, 7.291], [1.197, 8.036, 6.562], [1.23, 5.576, 11.129], [0.794, 8.129, 8.16], [0.125, 5.529, 7.008], [6.186, 8.171, 10.254], [8.999, 10.402, 8.588], [2.305, 1.253, 7.926], [5.23, 6.316, 13.883], [0.942, 1.291, 5.581], [7.701, 0.554, 7.885], [5.988, 5.991, 8.878], [3.509, 1.893, 8.833], [7.81, 9.443, 12.0], [9.75, 6.182, 12.95], [4.955, 5.6, 12.397], [0.524, 9.231, 5.71], [6.322, 9.221, 11.521], [6.051, 2.028, 14.82], [8.196, 2.612, 11.236], [8.339, 3.732, 8.656], [2.8, 4.218, 13.982], [3.242, 3.494, 8.843], [4.696, 9.592, 7.399], [5.389, 7.23, 6.629], [7.774, 2.646, 6.28], [4.857, 0.524, 6.698], [4.173, 8.086, 7.307], [9.039, 5.036, 10.849], [3.883, 7.493, 8.801], [3.593, 0.827, 5.714], [8.965, 3.602, 10.122], [2.203, 6.205, 17.871], [10.24, 6.018, 11.405], [1.544, 5.079, 7.668], [6.196, 0.616, 5.8], [10.329, 2.69, 10.233], [5.485, 0.035, 11.085], [10.189, 7.424, 10.432], [0.556, 6.672, 5.942], [9.219, 0.342, 10.104], [3.726, 4.597, 12.735], [10.387, 0.167, 6.067], [2.803, 8.039, 6.446], [2.924, 4.26, 7.438], [9.522, 1.534, 11.142], [10.269, 0.291, 7.678], [2.624, 9.861, 21.767], [8.51, 0.912, 21.702], [6.121, 4.531, 22.689], [7.872, 2.801, 20.164], [1.846, 6.278, 23.666], [5.114, 6.196, 21.022], [6.086, 3.418, 13.973], [0.469, 9.366, 16.247], [5.784, 6.395, 18.845], [1.639, 10.035, 19.728], [3.451, 4.317, 15.488], [8.534, 8.046, 21.633], [9.531, 1.029, 23.444], [5.112, 2.8, 21.218], [3.017, 1.1, 19.873], [6.119, 1.031, 22.696], [8.317, 2.779, 23.79], [3.176, 8.029, 23.627], [7.009, 6.283, 22.071], [8.382, 1.394, 17.988], [1.864, 9.532, 17.785], [1.846, 9.775, 23.669], [3.874, 8.03, 21.531], [7.009, 2.78, 22.071], [9.147, 4.721, 19.817], [8.315, 6.273, 23.786], [7.622, 5.299, 15.246], [5.779, 4.49, 18.158], [2.192, 8.05, 20.164], [9.824, 8.236, 14.779], [9.533, 4.529, 23.431], [4.672, 9.631, 17.308], [6.818, 2.691, 18.318], [3.172, 1.027, 23.617], [0.094, 2.771, 22.728], [3.118, 4.513, 19.98], [7.009, 9.781, 22.074], [8.508, 4.593, 21.742], [2.659, 6.241, 21.791], [8.314, 9.775, 23.797], [0.094, 6.276, 22.73], [0.093, 9.775, 22.739], [6.118, 8.031, 22.698], [0.806, 4.524, 24.504], [4.098, 4.49, 21.797], [4.047, 1.109, 21.761], [5.589, 9.864, 18.979], [0.248, 1.812, 14.376], [1.58, 4.73, 16.543], [2.636, 2.776, 21.808], [9.531, 8.029, 23.44], [8.804, 8.056, 19.394], [3.174, 4.531, 23.616], [4.888, 6.618, 16.977], [4.658, 8.016, 19.4], [1.7, 7.86, 15.654], [10.133, 9.606, 19.79], [7.002, 8.207, 14.825], [3.513, 8.118, 16.837], [5.06, 9.859, 21.068], [0.806, 1.029, 24.513], [9.112, 0.907, 19.714], [2.077, 3.31, 17.965], [7.271, 7.568, 18.018], [9.835, 0.334, 15.328], [1.845, 2.776, 23.664], [0.805, 8.023, 24.511], [7.481, 9.727, 19.883], [1.712, 6.059, 19.792], [5.629, 1.306, 18.971], [0.519, 3.056, 15.956], [0.578, 4.22, 20.036], [3.518, 0.524, 12.788], [8.455, 7.128, 16.132], [7.84, 4.431, 13.097], [10.151, 6.532, 19.555], [6.954, 0.818, 14.371], [9.198, 3.084, 14.061], [8.314, 9.832, 13.968], [5.561, 4.793, 15.89], [2.217, 7.486, 10.86], [4.237, 8.424, 15.028], [8.458, 4.204, 18.078], [9.619, 8.518, 17.46], [0.703, 7.007, 14.141], [9.023, 3.839, 16.075], [6.54, 2.714, 16.274], [7.549, 6.211, 20.052], [2.024, 2.858, 19.643], [3.478, 1.435, 10.346], [0.528, 1.481, 19.717], [10.241, 5.631, 16.263], [10.101, 1.01, 12.529]]}, "structure_after_r2SCAN": {"cell_angstrom": [10.5, 10.5, 30.0], "elements": "O O Si O Si Si Si O O O O Si O O O O O O O Si O Si O Si O Si Si O O Si O Si O O O O O Si O O Si O Si Si O O Si O O O O Si Si O O O Si O Si O O O O O O O O Si O Si Si O O O O O Hf O O Hf Hf Hf O O Hf O O O O O Hf O O Hf Hf Hf Hf O O O O O Hf O Hf O O O Hf O O O O O O O Hf Hf Hf Hf Hf O Hf Hf O O O O O O Hf O O Hf O O O Hf O O Hf O O O O Lu Lu O O O Lu Lu Lu O O O Ti Lu O O Ti O O O O", "tags": "101011100100100101101010100100100100001110111010000001001110011101100010112121111111211222211212121111211221211222221111112121111111211112211111111111111111111111111", "positions_angstrom": [[2.304, 2.684, 13.702], [4.858, 1.587, 7.956], [5.194, 7.056, 9.798], [4.294, 5.002, 7.034], [3.152, 1.226, 14.143], [3.874, 0.169, 11.236], [5.518, 8.018, 14.129], [9.667, 4.363, 6.438], [8.791, 8.791, 8.582], [1.906, 0.51, 14.886], [9.619, 6.216, 8.102], [8.195, 3.984, 7.059], [4.288, 6.562, 11.093], [8.882, 0.385, 5.487], [7.023, 5.058, 6.703], [1.578, 5.262, 14.187], [2.601, 3.229, 6.222], [3.091, 9.382, 10.742], [6.374, 5.257, 11.746], [2.325, 1.642, 6.323], [1.541, 7.786, 12.74], [7.65, 1.052, 6.333], [4.455, 1.672, 14.96], [9.894, 7.629, 8.838], [5.462, 8.596, 12.631], [5.708, 5.776, 7.291], [1.197, 8.036, 6.562], [1.246, 5.585, 11.046], [0.794, 8.129, 8.16], [0.125, 5.529, 7.008], [6.205, 8.22, 10.184], [8.999, 10.402, 8.588], [2.305, 1.253, 7.926], [5.208, 6.376, 13.831], [0.942, 1.291, 5.581], [7.701, 0.554, 7.885], [5.988, 5.991, 8.878], [3.509, 1.893, 8.833], [7.813, 9.538, 11.941], [9.775, 6.197, 12.904], [4.978, 5.638, 12.346], [0.524, 9.231, 5.71], [6.339, 9.277, 11.448], [6.034, 2.124, 14.775], [8.186, 2.603, 11.205], [8.339, 3.732, 8.656], [2.823, 4.258, 13.877], [3.242, 3.494, 8.843], [4.696, 9.592, 7.399], [5.389, 7.23, 6.629], [7.774, 2.646, 6.28], [4.857, 0.524, 6.698], [4.173, 8.086, 7.307], [9.064, 5.032, 10.827], [3.883, 7.493, 8.801], [3.593, 0.827, 5.714], [8.97, 3.594, 10.117], [2.272, 6.424, 17.704], [10.264, 6.022, 11.367], [1.544, 5.079, 7.668], [6.196, 0.616, 5.8], [10.337, 2.694, 10.23], [5.491, 0.086, 11.029], [10.168, 7.438, 10.426], [0.556, 6.672, 5.942], [9.25, 0.342, 10.093], [3.763, 4.606, 12.634], [10.387, 0.167, 6.067], [2.803, 8.039, 6.446], [2.924, 4.26, 7.438], [9.516, 1.539, 11.128], [10.269, 0.291, 7.678], [2.769, 10.182, 21.558], [8.662, 1.316, 21.482], [6.256, 4.848, 22.471], [7.962, 3.179, 19.939], [1.981, 6.594, 23.448], [5.231, 6.496, 20.825], [6.08, 3.477, 13.876], [0.521, 9.449, 16.1], [5.808, 6.62, 18.707], [1.731, 10.334, 19.517], [3.49, 4.415, 15.364], [8.666, 8.372, 21.433], [9.666, 1.345, 23.225], [5.268, 3.102, 20.93], [3.13, 1.399, 19.658], [6.254, 1.347, 22.478], [8.452, 3.095, 23.572], [3.311, 8.346, 23.409], [7.144, 6.6, 21.852], [8.659, 2.146, 17.754], [1.886, 9.701, 17.613], [1.981, 10.091, 23.451], [3.934, 8.346, 21.32], [7.144, 3.096, 21.853], [9.181, 5.092, 19.548], [8.45, 6.59, 23.568], [7.651, 5.362, 15.108], [5.636, 4.683, 18.109], [2.176, 8.364, 20.041], [9.826, 8.289, 14.668], [9.668, 4.846, 23.212], [4.631, 9.865, 17.141], [6.743, 2.994, 18.235], [3.307, 1.343, 23.398], [0.23, 3.087, 22.509], [3.156, 4.811, 19.816], [7.144, 10.097, 21.856], [8.654, 4.94, 21.509], [2.785, 6.542, 21.584], [8.45, 10.091, 23.578], [0.229, 6.593, 22.512], [0.228, 10.091, 22.521], [6.254, 8.347, 22.479], [0.941, 4.84, 24.285], [4.218, 4.785, 21.581], [4.189, 1.389, 21.513], [5.769, 9.878, 18.679], [0.26, 1.902, 14.344], [1.627, 4.871, 16.408], [2.801, 3.064, 21.606], [9.666, 8.346, 23.221], [8.874, 8.433, 19.232], [3.309, 4.847, 23.397], [5.026, 6.818, 16.806], [4.548, 8.178, 19.124], [1.733, 7.935, 15.527], [10.22, 9.976, 19.483], [7.012, 8.254, 14.75], [3.551, 8.273, 16.74], [5.194, 10.082, 20.794], [0.941, 1.346, 24.294], [9.215, 1.304, 19.479], [2.276, 3.479, 17.772], [7.073, 8.222, 18.054], [9.837, 0.42, 15.278], [1.98, 3.092, 23.446], [0.94, 8.34, 24.293], [7.682, 10.148, 19.757], [1.75, 6.363, 19.61], [5.901, 1.36, 18.708], [0.563, 3.159, 15.906], [0.608, 4.514, 19.63], [3.539, 0.528, 12.772], [8.512, 7.134, 16.027], [7.877, 4.501, 13.081], [10.213, 6.876, 19.448], [6.945, 0.893, 14.389], [9.193, 3.131, 14.063], [8.32, 9.922, 13.921], [5.576, 4.942, 15.769], [2.22, 7.52, 10.757], [4.246, 8.547, 14.913], [8.255, 4.921, 17.823], [9.622, 8.605, 17.299], [0.721, 7.067, 14.055], [9.023, 3.821, 16.12], [6.504, 2.879, 16.209], [7.617, 6.569, 19.84], [2.135, 3.136, 19.457], [3.453, 1.456, 10.347], [0.639, 1.782, 19.596], [10.294, 5.733, 16.138], [10.089, 1.04, 12.526]]}, "run_times": ["melt and quench of 2 cells with the learned potential PET-MAD, 64 runs (165 atoms): 2,186 to 5,502 s each on 4 vCPUs (AMD EPYC, Intel Xeon).", "r²SCAN relaxation, 128 runs (165 atoms): 105 to 862 s each on 16 vCPUs (AMD EPYC, Intel Xeon).", "HSE06 single point, 4 runs (165 atoms): 472 to 562 s each on 16 vCPUs (AMD EPYC)."]}